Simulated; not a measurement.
{"formula": "Ba2TbNbO6", "space_group": "I4/m", "property": "the electronic and static permittivities, Born charges and optical vibrations at Γ", "method": {"name": "the dielectric response, starting from the crystal as relaxed in PBEsol", "program": "our DFT code", "run_in": "PBEsol", "as_run": ["Our DFT code calculated the response to a field and the vibrations at Γ by perturbation theory in PBEsol, for the relaxed crystal."], "by_quantity": ["birefringence: PBEsol, of the electrons alone, at long wavelengths; in size", "refractive index: PBEsol, of the electrons alone, at long wavelengths"], "in_general": "Perturbation theory gives the electronic permittivity and, except in most magnets, the Born charges. Where it can't take the ground state's functional, another stands in. Harmonic vibrations give the ions' part. Against measurements, r²SCAN's electronic permittivity was typically 5% off (HSE06's 2%), at worst 31% high or 66% low, and the top frequency 3%. Across 120 crystals, r²SCAN's static permittivity was typically 4% off below 20, and 21% above. Our DFT code gives the electrons' response and force constants. A repeat uses VASP. Our own scripts take slopes where runs give only forces or Berry phases, impose symmetry and sum rules, find the modes, and apply Gonze and Lee's formulas.", "caveats": ["Our PAW files hold the 4f electrons of Tb in the core, as those of a trivalent ion, so its 4f moments and levels are left out unless a method treats that shell by name."]}, "notes": ["Our DFT code calculated the response to a field and the vibrations at Γ by perturbation theory in PBEsol, for the relaxed crystal."], "structure": {"cell": {"a": 5.927, "c": 8.486}, "sites": [["Ba", "4d", 0, 0.5, 0.25], ["Tb", "2a", 0, 0, 0], ["Nb", "2b", 0, 0, 0.5], ["O", "4e", 0, 0, 0.2647], ["O", "8h", 0.2262, 0.3045, 0]], "relaxed_in": "PBEsol", "starting_structure": "a measured one from the Crystallography Open Database"}, "values": {"electronic_permittivity": 4.92, "static_permittivity": 47.1, "refractive_index": 2.218, "birefringence": 0.023, "lowest_optical_vibration_at_Γ_in_cm⁻¹": 21, "highest_vibration_at_Γ_without_the_longitudinal_shift_in_cm⁻¹": 785, "highest_vibration_at_Γ_with_the_longitudinal_shift_in_cm⁻¹": 785}, "notes_on_the_results": {"notes": ["Electronic permittivity ε∞, with the ions held: 4.89 in the plane of a and b and 4.99 along c, with a mean of 4.92. Well below the gap and above the vibrations, the mean gives a refractive index of 2.218, and the birefringence is 0.023, with the higher index for a field along c.", "Born charges in e, as means over directions: Ba +2.74, Tb +4.95, Nb +6.91, O1 −2.88 (principal values −4.78, −1.93 and −1.93), O2 −2.90 (principal values −4.72, −2.04 and −1.93).", "Static permittivity, with the ions free and the cell held: 50.1 in the plane of a and b and 41.3 along c, with a mean of 47.1. Of the 42.2 that the ions add to the mean, 15.5 comes from the vibration at 98 cm⁻¹ (kinetic energy 49% Ba and 35% O), 9.32 from that at 153 cm⁻¹ (49% Tb and 44% O) and 7.03 from that at 165 cm⁻¹ (53% O and 47% Tb). The polar vibrations' mean frequency, weighted by what each adds and taken over inverse squares, is 127 cm⁻¹.", "Optical vibrations at Γ, without the longitudinal shift, run from 21 to 785 cm⁻¹, and number 27. The lowest one's kinetic energy is 91% O, and the highest one's 100% O. With the field that a long polar wave brings, the polar vibrations reach 683 cm⁻¹ at most, so the highest frequency is still the 785 of one that isn't polar."]}, "run_times": {"this_calculation": ["Our DFT code, PBEsol DFPT Γ-point phonons, permittivity and Born charges with their ground state (10 atoms, 4×4×4 k-mesh, 4×4×4 k-mesh for the field's response in a reduced basis, 288-point k-mesh for the sum of the electric susceptibility): 1.9 min on 4 vCPUs (AMD EPYC)."]}}